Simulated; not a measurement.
{"material": "amorphous Hf₀.₉Sr₀.₁O₁.₉ on 4H-SiC", "family": "amorphous insulators on GaN and silicon carbide", "design": {"channel": "4H-SiC", "host": "Hf", "guest": "Sr", "share": 0.1, "nitrogen": 0}, "what": "one cell of amorphous Hf₀.₉Sr₀.₁O₁.₉", "formula": "Hf31Sr3O65", "method": "Quenched from the melt with the learned potential PET-MAD, which also gave the vibrations, and relaxed with its cell in r²SCAN (our DFT code). The gap with vibrations is from one snapshot, so its difference from the gap at rest is noisy. A gap is at Γ. It passes over one filled level for every 20 anions, and up to as many empty ones that are spread over fewer than ten atoms. The optical permittivity is from r²SCAN in VASP.", "check_against_measurements": {"summary": "Barriers for holes were compared with 18 photoemission values from three groups, mostly of simple oxides on GaN. A change of insulator within one group's values was 0.63 eV off, against 1.03 eV for predicting no change, but among the metal oxides alone it was hardly better than predicting no change. Barriers for electrons failed the same check (1.6 eV off, no better than no change), and oxynitrides, the interface's own dipole and the other properties are unchecked.", "properties": {"barrier for holes": {"bar": "missed, with an error in a change of 0.63 eV, where 0.5 was allowed and predicting no change gives 1.03", "least_change_taken_as_resolved": "0.65 eV"}}, "failed": {"barrier for electrons": "an error in a change of 1.63 eV, against a bar of 0.50 and 1.60 for predicting no change"}}, "known_limit": "Against 12 measured cases on GaN and SiC, ten of this method's conduction edges were within about 0.8 eV, as often high as low. MgO's was about 3 eV too low, and that of an oxide of Al and Ti 1.5 eV too high. So a change in the barrier for electrons between insulators was no better than predicting none.", "caveats": ["By our own rule, a cell is partly crystallised if its cations' strongest Bragg peak is over half a perfect crystal's. Glassy ones have 0.15 to 0.4 of it, and some lie between.", "The hybrid's gaps of these glasses can miss those of real films by about 2 eV either way. Silica's is 9.9 eV against a measured 8.9 (Afanas'ev and Stesmans, 2000), and MgO's barriers on GaN are 2.3 eV for holes and 0.1 for electrons, against a measured 1.2 and 2.8 (Supardan and colleagues, 2019)."], "quench_ps": 14.1, "partly_crystallised": false, "density_g_cm3": 8.682, "optical_permittivity_zz": 4.021, "gap_ev": {"r2scan": 4.277, "hse06": 5.368, "dielectric_dependent_pbe0": 6.118, "dielectric_dependent_pbe0_with_vibrations": 5.889}, "cations": {"Hf": {"anions_around": 6.452, "median_bond_angstrom": 2.11}, "Sr": {"anions_around": 7.0, "median_bond_angstrom": 2.561}}, "largest_force_left_ev_angstrom": 0.035, "structure_from_learned_potential": {"lattice_angstrom": [[10.968, 0.0, 0.0], [0.0, 10.968, 0.0], [0.0, 0.0, 10.968]], "sites_fractional": [["O", 0.4566, 0.0771, 0.1979], ["Hf", 0.0531, 0.021, 0.376], ["Hf", 0.512, 0.0295, 0.3722], ["Hf", 0.2261, 0.7948, 0.2464], ["O", 0.8552, 0.2873, 0.3435], ["O", 0.1835, 0.0345, 0.5281], ["O", 0.3688, 0.4147, 0.3764], ["Hf", 0.7767, 0.8369, 0.3524], ["Hf", 0.7935, 0.9043, 0.6353], ["Sr", 0.437, 0.419, 0.8452], ["O", 0.4519, 0.9919, 0.8844], ["O", 0.1705, 0.7641, 0.6216], ["Hf", 0.8109, 0.1711, 0.7407], ["Hf", 0.4865, 0.9409, 0.061], ["O", 0.9802, 0.2705, 0.733], ["O", 0.6151, 0.1793, 0.394], ["O", 0.1408, 0.8529, 0.4137], ["O", 0.1543, 0.9675, 0.2192], ["Hf", 0.6973, 0.4774, 0.1297], ["O", 0.9199, 0.8881, 0.4771], ["Hf", 0.7798, 0.7796, 0.0191], ["Hf", 0.8818, 0.6001, 0.7914], ["O", 0.1948, 0.7269, 0.8894], ["O", 0.7611, 0.2554, 0.5877], ["O", 0.9161, 0.0252, 0.706], ["O", 0.4258, 0.7115, 0.5034], ["O", 0.6542, 0.7309, 0.4375], ["O", 0.7663, 0.5866, 0.9977], ["O", 0.2988, 0.016, 0.0437], ["Hf", 0.0039, 0.3332, 0.2517], ["O", 0.1987, 0.2928, 0.8331], ["O", 0.1832, 0.2137, 0.0453], ["Hf", 0.5822, 0.6419, 0.6063], ["O", 0.0117, 0.4663, 0.8814], ["O", 0.3076, 0.5267, 0.0529], ["O", 0.0633, 0.4821, 0.1413], ["O", 0.3732, 0.8884, 0.3653], ["Hf", 0.2983, 0.8756, 0.5355], ["O", 0.7081, 0.974, 0.4803], ["O", 0.8493, 0.4875, 0.2384], ["O", 0.6057, 0.8896, 0.2712], ["O", 0.9615, 0.229, 0.1048], ["Hf", 0.2847, 0.6719, 0.7372], ["O", 0.6076, 0.4904, 0.5002], ["O", 0.0742, 0.4256, 0.3949], ["O", 0.6826, 0.0393, 0.7293], ["Hf", 0.0866, 0.1231, 0.6722], ["O", 0.3675, 0.2958, 0.1695], ["O", 0.391, 0.809, 0.1557], ["Hf", 0.9722, 0.6223, 0.2368], ["O", 0.1152, 0.1854, 0.2999], ["O", 0.5736, 0.3733, 0.2581], ["Hf", 0.7985, 0.1493, 0.4363], ["O", 0.0888, 0.0876, 0.862], ["O", 0.8876, 0.6695, 0.4027], ["O", 0.5348, 0.4304, 0.0409], ["O", 0.867, 0.0321, 0.2889], ["O", 0.6363, 0.8116, 0.6846], ["O", 0.9706, 0.1279, 0.5076], ["Hf", 0.3285, 0.1781, 0.5627], ["O", 0.6122, 0.8267, 0.9914], ["O", 0.3645, 0.1523, 0.3863], ["O", 0.9925, 0.545, 0.6461], ["O", 0.8921, 0.7522, 0.662], ["O", 0.4583, 0.6052, 0.7324], ["Hf", 0.8107, 0.116, 0.0861], ["Hf", 0.4172, 0.4778, 0.1886], ["Hf", 0.2669, 0.1381, 0.1928], ["Hf", 0.5281, 0.3455, 0.4368], ["O", 0.9125, 0.7454, 0.8968], ["Hf", 0.1227, 0.4179, 0.7109], ["Sr", 0.8339, 0.4607, 0.4968], ["O", 0.4492, 0.0111, 0.5597], ["Hf", 0.0168, 0.7335, 0.5213], ["O", 0.8421, 0.7566, 0.1932], ["Hf", 0.1523, 0.5736, 0.9889], ["O", 0.8598, 0.9506, 0.0312], ["Hf", 0.2269, 0.5167, 0.4217], ["O", 0.1754, 0.2761, 0.5923], ["O", 0.1043, 0.7185, 0.1247], ["Hf", 0.0365, 0.2549, 0.9341], ["O", 0.2347, 0.5148, 0.8238], ["O", 0.8469, 0.1913, 0.9155], ["O", 0.3718, 0.8372, 0.7047], ["O", 0.4554, 0.2947, 0.6026], ["O", 0.5682, 0.6031, 0.2136], ["O", 0.6328, 0.0771, 0.0645], ["Hf", 0.5161, 0.948, 0.727], ["O", 0.2336, 0.5308, 0.5993], ["O", 0.1138, 0.6519, 0.3588], ["O", 0.3318, 0.6275, 0.2923], ["Hf", 0.5393, 0.2415, 0.1011], ["Hf", 0.2955, 0.1342, 0.9023], ["Hf", 0.4961, 0.7339, 0.3235], ["O", 0.7302, 0.5653, 0.7046], ["O", 0.2814, 0.0898, 0.7218], ["O", 0.4483, 0.2237, 0.941], ["O", 0.7208, 0.2931, 0.0977], ["Sr", 0.0761, 0.897, 0.9762]]}, "structure_after_r2scan": {"lattice_angstrom": [[10.779, 0.154, -0.358], [0.154, 11.111, 0.178], [-0.358, 0.178, 10.934]], "sites_fractional": [["O", 0.4477, 0.0689, 0.2033], ["Hf", 0.0554, 0.0235, 0.3743], ["Hf", 0.5101, 0.0199, 0.3831], ["Hf", 0.2235, 0.7983, 0.2491], ["O", 0.8638, 0.2939, 0.3433], ["O", 0.1813, 0.0337, 0.5307], ["O", 0.379, 0.4092, 0.3941], ["Hf", 0.775, 0.8303, 0.3442], ["Hf", 0.7925, 0.9074, 0.6262], ["Sr", 0.45, 0.4045, 0.8474], ["O", 0.4432, 0.0101, 0.8916], ["O", 0.1849, 0.7572, 0.6217], ["Hf", 0.7995, 0.173, 0.7215], ["Hf", 0.4775, 0.9443, 0.0709], ["O", 0.9669, 0.2745, 0.7156], ["O", 0.6049, 0.1738, 0.36], ["O", 0.1468, 0.8556, 0.4158], ["O", 0.1472, 0.9697, 0.2183], ["Hf", 0.688, 0.4775, 0.1402], ["O", 0.9189, 0.8901, 0.4644], ["Hf", 0.7744, 0.7787, 0.0066], ["Hf", 0.9043, 0.6087, 0.7698], ["O", 0.1927, 0.7261, 0.8854], ["O", 0.7302, 0.2556, 0.5579], ["O", 0.912, 0.0292, 0.6994], ["O", 0.4291, 0.7109, 0.5145], ["O", 0.6598, 0.7334, 0.4447], ["O", 0.7334, 0.6025, 0.0197], ["O", 0.289, 0.0131, 0.0463], ["Hf", 0.9985, 0.3387, 0.2389], ["O", 0.1945, 0.2922, 0.8285], ["O", 0.1792, 0.2224, 0.0443], ["Hf", 0.5876, 0.6407, 0.6175], ["O", 0.0131, 0.4673, 0.8638], ["O", 0.2942, 0.5301, 0.0757], ["O", 0.0426, 0.4901, 0.1217], ["O", 0.377, 0.8833, 0.3694], ["Hf", 0.312, 0.8719, 0.5435], ["O", 0.7022, 0.976, 0.4658], ["O", 0.852, 0.4916, 0.2435], ["O", 0.5999, 0.8807, 0.2593], ["O", 0.9549, 0.2356, 0.0912], ["Hf", 0.2969, 0.6673, 0.7489], ["O", 0.6063, 0.4938, 0.5128], ["O", 0.0905, 0.4344, 0.3693], ["O", 0.6795, 0.0333, 0.7222], ["Hf", 0.0823, 0.13, 0.6658], ["O", 0.3671, 0.2935, 0.1919], ["O", 0.3864, 0.8064, 0.1575], ["Hf", 0.9762, 0.6238, 0.2324], ["O", 0.1101, 0.1857, 0.2978], ["O", 0.5868, 0.3826, 0.2806], ["Hf", 0.7934, 0.1506, 0.4068], ["O", 0.0824, 0.0965, 0.8606], ["O", 0.8898, 0.672, 0.3967], ["O", 0.5215, 0.4261, 0.0584], ["O", 0.8621, 0.0454, 0.2694], ["O", 0.6588, 0.8009, 0.6924], ["O", 0.961, 0.1239, 0.5006], ["Hf", 0.3302, 0.1695, 0.5652], ["O", 0.6028, 0.8463, 0.9486], ["O", 0.356, 0.1368, 0.3904], ["O", 0.0064, 0.5552, 0.6235], ["O", 0.9135, 0.7647, 0.6609], ["O", 0.4765, 0.5983, 0.7485], ["Hf", 0.8072, 0.1146, 0.0738], ["Hf", 0.4161, 0.473, 0.2067], ["Hf", 0.261, 0.1395, 0.1958], ["Hf", 0.5504, 0.3372, 0.4601], ["O", 0.9137, 0.7257, 0.9079], ["Hf", 0.1329, 0.419, 0.7046], ["Sr", 0.8361, 0.4656, 0.4829], ["O", 0.4524, 0.001, 0.5715], ["Hf", 0.0259, 0.7374, 0.5147], ["O", 0.843, 0.7646, 0.1854], ["Hf", 0.1458, 0.577, 0.9864], ["O", 0.8527, 0.9519, 0.0116], ["Hf", 0.2401, 0.5183, 0.4286], ["O", 0.175, 0.2796, 0.5865], ["O", 0.1033, 0.7218, 0.1235], ["Hf", 0.0266, 0.2604, 0.9235], ["O", 0.2423, 0.5123, 0.8335], ["O", 0.8284, 0.1997, 0.8969], ["O", 0.387, 0.8303, 0.7225], ["O", 0.4653, 0.2769, 0.6121], ["O", 0.5663, 0.6026, 0.2221], ["O", 0.6291, 0.073, 0.0792], ["Hf", 0.5373, 0.9235, 0.7747], ["O", 0.2537, 0.5226, 0.6085], ["O", 0.119, 0.659, 0.3601], ["O", 0.3364, 0.6259, 0.3038], ["Hf", 0.5385, 0.236, 0.1315], ["Hf", 0.2916, 0.1361, 0.9059], ["Hf", 0.4979, 0.7293, 0.3263], ["O", 0.7488, 0.5568, 0.7038], ["O", 0.2727, 0.0948, 0.7247], ["O", 0.4393, 0.2245, 0.9677], ["O", 0.717, 0.2888, 0.1087], ["Sr", 0.0718, 0.8986, 0.9653]]}, "run_times": ["r²SCAN and HSE06 on the channel's crystal in our DFT code (8 atoms): 8 s on 16 vCPUs (Intel Xeon).", "melt, quench and vibrations of the glass with PET-MAD, 6 runs (99 atoms): 795 to 2,281 s each on 4 vCPUs (AMD EPYC, Intel Xeon).", "r²SCAN relaxation of the glass in our DFT code, 6 runs (99 atoms): 167 to 501 s each on 16 vCPUs (AMD EPYC, Intel Xeon).", "levels of the glass in our DFT code, once with HSE06 and twice with dielectric-dependent PBE0, 6 runs (99 atoms): 521 to 1,054 s each on 16 vCPUs (AMD EPYC).", "melt and quench of the insulator on the channel with PET-MAD, 10 runs (273 atoms): 629 to 1,533 s each on 16 vCPUs (AMD EPYC, Intel Xeon).", "r²SCAN relaxation of the stack in our DFT code, 10 runs (369 atoms): 225 to 773 s each on 16 vCPUs (AMD EPYC)."]}